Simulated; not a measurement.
{"formula": "TiNb3N4", "space_group": "Pm-3m", "property": "a calculation that gave no result", "of": {"calculation": "a core-hole calculation", "settings": {"element": "Ti", "functional": "hse06"}}, "method": {"name": "a core-hole calculation in HSE06, for the crystal as relaxed in r²SCAN", "program": "dft"}, "structure": {"cell": {"a": 4.373}, "sites": [["Ti", "1a", 0, 0, 0], ["Nb", "3c", 0, 0.5, 0.5], ["N", "1b", 0.5, 0.5, 0.5], ["N", "3d", 0.5, 0, 0]], "relaxed_in": "r²SCAN", "starting_structure": "an ordered model of a disordered alloy, made by putting other elements into a structure from the Materials Project or the Crystallography Open Database and relaxing it with the learned potential PET-OMat"}, "ground_state": {"method": "r²SCAN", "program": "dft", "energy_above_hull_meV_per_atom": 178, "magnetic_order": "none"}, "notes_on_the_results": {"notes": ["The DFT code gave no binding energy, since with the hole the supercell's moments or occupations changed by more than it allows for a hole."]}, "run_times": {"this_calculation": ["HSE06 single point (8 atoms, 256 k-points): 23 s on 16 vCPUs (AMD EPYC).", "HSE06 ΔSCF core-level binding energy from a ground state and a spin-polarised core-hole run, with its final state rejected (64 atoms, 32 k-points): 3.4 h on 16 vCPUs (AMD EPYC).", "Together these used 54 vCPU-hours."]}}